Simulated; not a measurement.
{"title": "First ligand exchange, on α-cristobalite SiO₂(101) with 4.9 single silanols per nm²: Cr(acac)₃ binds at O–H and loses acac as Hacac", "sort": "first ligand exchange", "process": "Steps of this sort occur in a precursor's half-cycle of atomic layer deposition. These molecules and this surface are one of many combinations that were calculated for comparison, and need not be a working process.", "equation": "O–H* + Cr(acac)₃ → O–Cr(acac)₂* + Hacac", "notation": "A star marks what is bound to the surface. acac is acetylacetonato.", "surface": "α-cristobalite SiO₂(101) with 4.9 single silanols per nm²", "molecules": ["Cr(acac)₃, tris(acetylacetonato)chromium", "Hacac, acetylacetone (enol)"], "series": [{"series": "on α-cristobalite SiO₂(101) with 4.9 single silanols per nm²: M(acac)₃ binds at O–H and loses acac as Hacac", "what_changes": "the central atom M", "here": "Cr"}], "method": {"slab": "The slab was cut from the bulk crystal, with two sheets of tetrahedra. Its lowest layers are held at the bulk's places, and their cut bonds are capped with H. Its top was annealed with the learned potential PET-MAD-S 1.6, and r²SCAN+rVV10 then chose among several forms. The cell has r²SCAN+rVV10's own lattice constants. For this record DFT relaxed all but the 40 held atoms of the slab's 112 (Si₃₂H₁₆O₆₄), in a periodic cell of 12.86 by 12.86 Å at 99° (1.63 nm²) that is 27.5 Å high.", "dft": "Plane-wave PAW DFT in our DFT code, with a cutoff of 540 eV (around which the plane waves fade out), the Γ point alone, Gaussian smearing of 0.01 eV and a dipole correction. Each gas is one molecule in a box, at the same cutoff. Structures were converged on r²SCAN+rVV10's own forces, to 0.03 eV/Å unless a doubt says otherwise, by our optimiser, in which a learned potential only chooses the next point. Each energy is then a single point with a search for lower electronic states, magnetic ones included. The values in HSE06-D3(BJ), rev-vdW-DF2, RPBE and ωB97M-V are such single points on r²SCAN+rVV10's structures, and not those methods' own minima or saddles. RPBE has no dispersion term, so can put a state that dispersion binds, as it does a large adsorbed molecule, far too high.", "search": "Paths were searched with the potential PET-MAD (PET-MAD-S 1.6, learned from r²SCAN without spin), with D3(BJ) added. From 16 choices of reacting atoms it relaxed 256 poses with the bonds half made, tried to climb from 35 of them to saddles, and drove the bonds from 20 other starts, and found 37 paths, repeats included. The choices were of these sorts: at an OH bonded to one Si, with that group's own hydrogen; at an OH bonded to one Si, with the proton of a neighbour, an OH bonded to one Si; at an OH bonded to one Si, with that group's own hydrogen, from a start that also touches an OH bonded to one Si. A second learned potential made 180 further searches for saddles and relaxed 200 poses of the adsorbed gas. The path that is given began as the second potential's proposal. 3 of the lowest paths were then tried in DFT. Each saddle has a negative curvature in DFT, and was followed down on both sides. A lower path, or another reaction altogether, may exist. Any barrier between the gas and the path's start wasn't searched for in DFT.", "zero_point_terms": "They are harmonic, from the vibrations of 15 atoms at and around the reacting bonds, with all the others held. Each is for r²SCAN+rVV10's own states, and needn't suit a method whose value is between others. None is given for a value whose free molecule isn't wholly among those atoms."}, "known_errors": ["This sort of step missed our check against measurements. Against 4 measured apparent activation energies, of silanes with silica's OH and of water with Al–CH₃, with zero-point terms added, r²SCAN+rVV10 was off by 0.27 eV on average (31% of their mean size), and too low in 2. On the same structures the error was 0.26 eV (30%) in HSE06-D3(BJ), 0.28 eV (33%) in rev-vdW-DF2, 0.48 eV (56%) in RPBE. Of 5 differences over 0.3 eV between those cases, r²SCAN+rVV10 had the right sign in 3, and was off by 0.45 eV (55%) on average. One reference was measured in supercritical CO₂, and one is our slope through two measured rates. No barrier of a metal precursor, or on a nitride, was checked. As a rough test of energies, one molecule's ligand exchanges in r²SCAN+rVV10 released this share of a whole cycle's measured heat, which includes the film's condensation: 72% for Al₂O₃.", "In 97 random steps of this kind, searched with one potential, a second search with twice the tries found a path more than 0.1 eV lower, or one with no barrier, in 16, where barriers averaged 0.9 eV. Three slower ones hadn't ended, and neither search can find a mechanism that wasn't among its routes.", "On our structures, mostly of non-metals, VASP's single points repeated 133 of r²SCAN+rVV10's barriers to 0.008 eV on average (1% of their mean size), and 159 reaction energies to 0.012 eV (1%). A finer k-mesh moved such values by under 0.01 eV on average (under 1%), and by 0.17 eV at most.", "Energies are electronic ones, extrapolated to no smearing, with no zero-point, thermal or entropy terms and no spin–orbit coupling. They hold for this slab and coverage, and the slab's size wasn't varied for this case."], "doubts": ["Some of these results are doubtful; see the notes after them."], "reacting_bonds": {"site_and_mechanism": "at an OH bonded to one Si, with that group's own hydrogen, from a start that also touches an OH bonded to one Si (as the search began, since a pair that it drew together doesn't meet on the path)", "bonds_to_form": ["H102–O130", "Cr113–O98"], "bonds_to_break": ["O98–H102"], "pairs_that_the_search_drew_together": ["Cr113–O106"], "bonds_free_to_break_or_stay": ["Cr113–O130", "Cr113–O134"]}, "outcome": "Two saddles were found on the path. The path's largest rise is from the path's start to the products apart.", "values": [{"quantity": "barrier", "definition": "The energy of saddle 1 less that of the path's start. It's the path's largest rise from a minimum to a later saddle. In RPBE, another of the path's saddles or minima gives a larger value, which is the one given.", "eV": {"r²SCAN+rVV10": 1.31, "HSE06-D3(BJ)": 1.13, "rev-vdW-DF2": 1.26, "RPBE": 1.43, "ωB97M-V": 1.27}, "agreement": "The slab's 4 methods with dispersion span 0.18 eV, or 14% of r²SCAN+rVV10's value.", "zero_point_term_to_add_eV": {"r²SCAN+rVV10": -0.02}}, {"quantity": "saddle's energy from the gas", "definition": "The energy of saddle 1 less that of the reactants apart. It's negative where the saddle lies below the gas's level. In RPBE, another of the path's saddles or minima gives a larger value, which is the one given.", "eV": {"r²SCAN+rVV10": -0.17, "HSE06-D3(BJ)": -0.36, "rev-vdW-DF2": -0.03, "RPBE": 1.65, "ωB97M-V": -0.26}, "agreement": "The slab's 4 methods with dispersion agree on the sign, and span 0.33 eV, or 194% of r²SCAN+rVV10's value. RPBE, without dispersion, has the opposite sign to r²SCAN+rVV10."}, {"quantity": "reverse barrier", "definition": "The energy of saddle 1 less that of the path's end. It's the largest such rise on the way back from the path's end. In RPBE, another of the path's saddles or minima gives a larger value, which is the one given.", "eV": {"r²SCAN+rVV10": 1.11, "HSE06-D3(BJ)": 1.05, "rev-vdW-DF2": 1.04, "RPBE": 0.78, "ωB97M-V": 1.14}, "agreement": "The slab's 4 methods with dispersion span 0.10 eV, or 9% of r²SCAN+rVV10's value.", "zero_point_term_to_add_eV": {"r²SCAN+rVV10": -0.04}}, {"quantity": "largest rise", "definition": "Each method's own largest rise from one state to a later one, between the reactants and the products, among the states that it calculated. In r²SCAN+rVV10 it's from the path's start to the products apart.", "eV": {"r²SCAN+rVV10": 1.66, "HSE06-D3(BJ)": 1.4, "rev-vdW-DF2": 1.43, "RPBE": 1.65, "ωB97M-V": 1.66}, "agreement": "The slab's 4 methods with dispersion span 0.26 eV, or 16% of r²SCAN+rVV10's value."}, {"quantity": "adsorption energy", "definition": "The energy of the path's start less that of the reactants apart. It's negative where the gas binds, before it reacts. Only places near the reacting sites were searched.", "eV": {"r²SCAN+rVV10": -1.49, "HSE06-D3(BJ)": -1.49, "rev-vdW-DF2": -1.29, "RPBE": 0.22, "ωB97M-V": -1.53}, "agreement": "The slab's 4 methods with dispersion agree on the sign, and span 0.24 eV, or 16% of r²SCAN+rVV10's value. RPBE, without dispersion, has the opposite sign to r²SCAN+rVV10."}, {"quantity": "reaction energy", "definition": "The energy of the products apart less that of the reactants apart. It's negative where the step releases energy. The surface after was relaxed from this path's end, and may not be in its lowest form.", "eV": {"r²SCAN+rVV10": 0.18, "HSE06-D3(BJ)": -0.1, "rev-vdW-DF2": 0.14, "RPBE": 0.86, "ωB97M-V": 0.13}, "agreement": "The slab's 4 methods with dispersion disagree on the sign, and span 0.28 eV, or 156% of r²SCAN+rVV10's value. RPBE, without dispersion, has the same sign as r²SCAN+rVV10."}, {"quantity": "reaction energy to the lowest product found", "definition": "The same equation's energy, to the lowest product of a separate search over sites and conformers, which a learned potential proposed and DFT relaxed. No path to that product was calculated. This case's series take this value. Its route or site, before it relaxed: at an OH bonded to one Si, with that group's own hydrogen. In it O98 is bonded to Si74 and Cr113; Cr113 is bonded to O98, O148, O120, O116, O144 and O105.", "eV": {"r²SCAN+rVV10": -0.47, "HSE06-D3(BJ)": -0.69, "rev-vdW-DF2": -0.37, "RPBE": 0.69, "ωB97M-V": -0.56}, "agreement": "The slab's 4 methods with dispersion agree on the sign, and span 0.32 eV, or 68% of r²SCAN+rVV10's value. RPBE, without dispersion, has the opposite sign to r²SCAN+rVV10."}, {"quantity": "reaction energy before anything leaves", "definition": "The energy of the path's end less that of the reactants apart.", "eV": {"r²SCAN+rVV10": -1.29, "HSE06-D3(BJ)": -1.41, "rev-vdW-DF2": -1.07, "RPBE": 0.87, "ωB97M-V": -1.4}, "agreement": "The slab's 4 methods with dispersion agree on the sign, and span 0.34 eV, or 26% of r²SCAN+rVV10's value. RPBE, without dispersion, has the opposite sign to r²SCAN+rVV10."}, {"quantity": "desorption energy of what leaves", "definition": "The energy of the products apart less that of the path's end. It includes the surface's relaxation afterwards, and no barrier to it was searched for.", "eV": {"r²SCAN+rVV10": 1.47, "HSE06-D3(BJ)": 1.31, "rev-vdW-DF2": 1.21, "RPBE": -0.01, "ωB97M-V": 1.53}, "agreement": "The slab's 4 methods with dispersion agree on the sign, and span 0.32 eV, or 22% of r²SCAN+rVV10's value."}], "notes": ["Where two minima follow each other on the path, the saddle between them wasn't located. They can differ in conformation or in bonding.", "The first search's path had its top at -0.17 eV from the reactants apart in r²SCAN+rVV10, and a saddle at which none of the step's bonds was clearly changing. So the search was repeated from another seed. That gave a path whose saddles and end reach -0.17 eV, and whose last energy, with any further reactions, is +0.18 eV. It was less sound or not clearly better, so this record gives the first. The first's last energy is +0.18 eV.", "No rate is given, since the barrier or the vibrations that were calculated don't support one.", "HSE06-D3(BJ)'s values are less sure, since the program warned of the arriving gas, the path's start, saddle 2 and the path's end (dispersion reference change)."], "states": {"about": "All of these are r²SCAN+rVV10's, unless a key names another method. An atom's number is its place in the cell, and a bonded neighbour is any atom within about 1.3 times the sum of the covalent radii, which at a saddle can be a mere contact. Energies count from the surface before the step, with any arriving gas far away. An imaginary wavenumber is from DFT's curvature along a direction that the optimiser's model gave, so its size is a lower limit. Stiff vibrations are the harmonic ones above 1300 cm⁻¹, of the atoms around the reacting bonds alone. Atoms' moments are Hirshfeld's. A slab's gap and edges are those of the whole thin slab at its k-points, surface states and underside included, so they aren't the material's own. Where a molecule has no bound empty level, its LUMO is a state of its box. The dipole is the whole cell's, and is positive where its positive end is on top.", "in_order": [{"state": "the surface before the step", "is": "a minimum", "lengths_Å": {"O98–H102": 0.97}, "stiff_vibrations_per_cm": [3731, 3803], "bonded_neighbours_Å": {"O98": "H102 0.97, Si74 1.63", "H102": "O98 0.97", "O106": "H110 0.96, Si82 1.63"}, "bader_charges_e": {"O98": -1.46, "H102": 0.62, "O106": -1.45}, "gap_eV": {"r²SCAN+rVV10": 6.72, "HSE06-D3(BJ)": 7.77}, "band_edges_from_the_vacuum_eV": {"r²SCAN+rVV10": {"highest_filled": -8.31, "lowest_empty": -1.59}, "HSE06-D3(BJ)": {"highest_filled": -9.17, "lowest_empty": -1.4}}, "dipole_e_Å": -0.08}, {"state": "the arriving gas", "is": "a molecule of CrC₁₅H₂₁O₆", "lengths_Å": {"Cr113–O130": 1.96, "Cr113–O134": 1.96}, "stiff_vibrations_per_cm": [1431, 1560], "bonded_neighbours_Å": {"Cr113": "O148 1.96, O120 1.96, O116 1.96, O134 1.96, O130 1.96, O144 1.96", "O130": "C129 1.27, Cr113 1.96", "O134": "C132 1.27, Cr113 1.96"}, "bader_charges_e": {"Cr113": 1.94, "O130": -1.21, "O134": -1.21}, "moments_muB": {"molecule": 3.0, "Cr113": 2.67}, "homo_lumo_gap_eV": {"r²SCAN+rVV10": 2.54, "HSE06-D3(BJ)": 3.87}}, {"state": "the path's start", "is": "a minimum", "energy_eV": -1.49, "lengths_Å": {"H102–O130": 1.75, "Cr113–O98": 3.82, "O98–H102": 0.98, "Cr113–O106": 4.52, "Cr113–O130": 1.97, "Cr113–O134": 1.96}, "stiff_vibrations_per_cm": [1389, 1539, 3416, 3757], "bonded_neighbours_Å": {"O98": "H102 0.98, Si74 1.61", "H102": "O98 0.98", "O106": "H110 0.97, Si82 1.63", "Cr113": "O120 1.94, O144 1.95, O148 1.95, O134 1.96, O130 1.97, O116 1.98", "O130": "C129 1.29, Cr113 1.97", "O134": "C132 1.27, Cr113 1.96"}, "bader_charges_e": {"O98": -1.51, "H102": 0.66, "O106": -1.47, "Cr113": 1.93, "O130": -1.23, "O134": -1.2, "sum over the atoms from the gas": 0.07}, "moments_muB": {"cell": 3.0, "Cr113": 2.68}, "gap_eV": {"r²SCAN+rVV10": 2.47, "HSE06-D3(BJ)": 3.76}, "dipole_e_Å": 0.63}, {"state": "saddle 1", "is": "a saddle", "energy_eV": -0.17, "lengths_Å": {"H102–O130": 1.57, "Cr113–O98": 2.86, "O98–H102": 0.99, "Cr113–O106": 4.16, "Cr113–O130": 2.87, "Cr113–O134": 1.94}, "angles_deg": {"O98–H102–O130": 173, "Cr113–O130–H102": 65, "H102–O98–Cr113": 66, "O130–Cr113–O98": 53, "O134–Cr113–O98": 94}, "imaginary_wavenumber_per_cm": 82, "stiff_vibrations_per_cm": [1382, 1599, 3223, 3509], "bonded_neighbours_Å": {"O98": "H102 0.99, Si74 1.62", "H102": "O98 0.99", "O106": "H110 0.98, Si82 1.62", "Cr113": "O120 1.90, O148 1.93, O144 1.93, O134 1.94, O116 1.99", "O130": "C129 1.25", "O134": "C132 1.30, Cr113 1.94"}, "bader_charges_e": {"O98": -1.5, "H102": 0.66, "O106": -1.49, "Cr113": 1.91, "O130": -1.24, "O134": -1.25}, "moments_muB": {"cell": 3.0, "Cr113": 2.71}, "gap_eV": {"r²SCAN+rVV10": 2.36, "HSE06-D3(BJ)": 3.67}, "dipole_e_Å": 0.88}, {"state": "intermediate 1", "is": "a minimum", "energy_eV": -0.96, "lengths_Å": {"H102–O130": 1.41, "Cr113–O98": 2.06, "O98–H102": 1.07, "Cr113–O106": 3.98, "Cr113–O130": 3.42, "Cr113–O134": 1.98}}, {"state": "intermediate 2", "is": "a minimum", "energy_eV": -0.95, "lengths_Å": {"H102–O130": 1.39, "Cr113–O98": 2.05, "O98–H102": 1.08, "Cr113–O106": 3.97, "Cr113–O130": 3.42, "Cr113–O134": 1.98}}, {"state": "saddle 2", "is": "a saddle", "energy_eV": -0.94, "lengths_Å": {"H102–O130": 1.23, "Cr113–O98": 2.02, "O98–H102": 1.19, "Cr113–O106": 3.97, "Cr113–O130": 3.38, "Cr113–O134": 1.99}, "angles_deg": {"O98–H102–O130": 167, "Cr113–O130–H102": 32, "H102–O98–Cr113": 95, "O130–Cr113–O98": 45, "O134–Cr113–O98": 84}, "imaginary_wavenumber_per_cm": 474, "stiff_vibrations_per_cm": [1434, 1579, 1586, 3326], "bonded_neighbours_Å": {"O98": "H102 1.19, Si74 1.63, Cr113 2.02", "H102": "O98 1.19, O130 1.23", "O106": "H110 0.98, Si82 1.62", "Cr113": "O144 1.92, O148 1.94, O120 1.95, O116 1.99, O134 1.99, O98 2.02", "O130": "H102 1.23, C129 1.27", "O134": "C132 1.29, Cr113 1.99"}, "bader_charges_e": {"O98": -1.5, "H102": 0.66, "O106": -1.5, "Cr113": 1.94, "O130": -1.23, "O134": -1.26}, "moments_muB": {"cell": 3.0, "Cr113": 2.7}, "gap_eV": {"r²SCAN+rVV10": 2.58, "HSE06-D3(BJ)": 3.72}, "dipole_e_Å": 0.92}, {"state": "the path's end", "is": "a minimum", "energy_eV": -1.29, "lengths_Å": {"H102–O130": 0.99, "Cr113–O98": 1.9, "O98–H102": 3.4, "Cr113–O106": 3.9, "Cr113–O130": 3.98, "Cr113–O134": 2.04}, "stiff_vibrations_per_cm": [1371, 1454, 1531, 3272, 3595], "bonded_neighbours_Å": {"O98": "Si74 1.59, Cr113 1.90", "H102": "O130 0.99", "O106": "H110 0.97, Si82 1.62", "Cr113": "O98 1.90, O144 1.94, O148 1.94, O120 1.98, O116 1.98, O134 2.04", "O130": "H102 0.99, C129 1.31", "O134": "C132 1.27, Cr113 2.04"}, "bader_charges_e": {"O98": -1.51, "H102": 0.66, "O106": -1.48, "Cr113": 1.94, "O130": -1.18, "O134": -1.24}, "moments_muB": {"cell": 3.0, "Cr113": 2.67}, "gap_eV": {"r²SCAN+rVV10": 2.2, "HSE06-D3(BJ)": 3.42}, "dipole_e_Å": 1.19}, {"state": "the surface after the step", "is": "a minimum", "lengths_Å": {"Cr113–O98": 1.87, "Cr113–O106": 3.77}, "stiff_vibrations_per_cm": [3508], "bonded_neighbours_Å": {"O98": "Si74 1.60, Cr113 1.87", "O106": "H110 0.98, Si82 1.62", "Cr113": "O98 1.87, O148 1.88, O144 1.91, O120 1.95, O116 1.97"}, "bader_charges_e": {"O98": -1.5, "O106": -1.49, "Cr113": 1.9}, "moments_muB": {"cell": 3.0, "Cr113": 2.68}, "gap_eV": {"r²SCAN+rVV10": 2.29, "HSE06-D3(BJ)": 3.62}, "band_edges_from_the_vacuum_eV": {"r²SCAN+rVV10": {"highest_filled": -4.87, "lowest_empty": -2.58}, "HSE06-D3(BJ)": {"highest_filled": -5.8, "lowest_empty": -2.18}}, "dipole_e_Å": 1.02}, {"state": "the leaving gas", "is": "a molecule of C₅H₈O₂", "lengths_Å": {"H102–O130": 1.03}, "stiff_vibrations_per_cm": [1335, 1554, 1634, 2609], "bonded_neighbours_Å": {"H102": "O130 1.03", "O130": "H102 1.03, C129 1.31", "O134": "C132 1.25"}, "bader_charges_e": {"H102": 0.64, "O130": -1.2, "O134": -1.2}, "homo_lumo_gap_eV": {"r²SCAN+rVV10": 4.08, "HSE06-D3(BJ)": 4.96}}]}, "structures": {"about": "Positions in Å of the reacting groups and the atoms that hold them, with the vacuum along +z. The slab is periodic in its plane, so two bonded atoms may be printed a cell apart. The minima and saddles are r²SCAN+rVV10's.", "the path's start": "Si74 1.23 10.58 12.38; Si82 1.31 15.38 12.79; O98 1.31 11.30 13.82; H102 1.73 10.89 14.60; O106 0.92 14.75 14.24; H110 1.32 13.95 14.59; Cr113 2.63 11.95 17.34; C114 4.76 14.93 15.14; C115 3.95 14.32 16.24; O116 3.53 13.12 16.02; C117 3.73 15.04 17.41; C118 3.06 14.55 18.54; C119 2.85 15.45 19.72; O120 2.59 13.38 18.66; H121 4.25 14.81 14.18; H122 5.71 14.40 15.06; H123 4.96 15.98 15.31; H124 4.11 16.05 17.44; H125 3.19 14.94 20.62; H126 3.37 16.40 19.62; H127 1.78 15.63 19.84; C128 2.53 8.14 15.62; C129 3.15 9.32 16.28; O130 2.56 10.45 16.07; C131 4.29 9.17 17.06; C132 4.92 10.22 17.76; C133 6.28 10.02 18.34; O134 4.42 11.38 17.92; H135 2.28 8.38 14.58; H136 3.16 7.25 15.65; H137 1.58 7.93 16.12; H138 4.77 8.20 17.08; H139 6.56 8.97 18.37; H140 7.00 10.55 17.71; H141 6.33 10.46 19.33; C142 0.29 9.22 19.54; C143 0.63 10.29 18.55; O144 1.81 10.76 18.64; C145 -0.34 10.72 17.63; C146 -0.17 11.80 16.75; C147 -1.31 12.22 15.88; O148 0.90 12.48 16.63; H149 1.02 8.41 19.44; H150 0.39 9.62 20.55; H151 -0.71 8.82 19.40; H152 -1.30 10.23 17.65; H153 -2.18 11.58 15.98; H154 -0.96 12.20 14.84; H155 -1.58 13.25 16.11", "saddle 1": "Si74 1.22 10.61 12.40; Si82 1.28 15.51 12.77; O98 1.47 11.09 13.93; H102 1.79 10.32 14.46; O106 0.89 14.84 14.19; H110 1.46 14.17 14.61; Cr113 1.93 11.68 16.69; C114 4.05 15.12 15.32; C115 3.40 14.15 16.25; O116 2.59 13.30 15.73; C117 3.65 14.25 17.62; C118 2.95 13.54 18.59; C119 3.11 13.86 20.04; O120 2.12 12.59 18.35; H121 4.18 14.69 14.33; H122 5.01 15.46 15.70; H123 3.41 15.99 15.20; H124 4.34 15.02 17.95; H125 3.45 12.97 20.57; H126 3.82 14.67 20.20; H127 2.14 14.13 20.46; C128 2.83 6.88 15.78; C129 2.99 8.36 15.96; O130 2.17 9.12 15.41; C131 4.11 8.80 16.74; C132 4.47 10.10 16.98; C133 5.77 10.42 17.65; O134 3.80 11.16 16.62; H135 1.90 6.66 15.25; H136 3.67 6.49 15.21; H137 2.84 6.37 16.75; H138 4.77 8.03 17.10; H139 6.32 9.52 17.94; H140 6.39 11.01 16.97; H141 5.59 11.04 18.53; C142 0.12 8.24 18.28; C143 0.21 9.59 17.64; O144 1.35 10.15 17.71; C145 -0.91 10.15 17.02; C146 -0.92 11.42 16.45; C147 -2.18 11.96 15.87; O148 0.10 12.19 16.37; H149 0.52 7.51 17.57; H150 0.74 8.20 19.17; H151 -0.91 7.96 18.51; H152 -1.83 9.58 17.01; H153 -3.04 11.31 16.05; H154 -2.05 12.07 14.79; H155 -2.37 12.96 16.26", "saddle 2": "Si74 1.21 10.60 12.49; Si82 1.25 15.62 12.74; O98 1.60 10.75 14.06; H102 2.11 9.74 14.42; O106 0.78 14.96 14.14; H110 1.31 14.25 14.56; Cr113 1.34 11.46 15.93; C114 3.76 14.96 15.71; C115 2.89 13.90 16.32; O116 2.19 13.20 15.49; C117 2.84 13.74 17.70; C118 1.98 12.86 18.36; C119 1.84 12.93 19.86; O120 1.25 11.99 17.80; H121 4.40 14.51 14.95; H122 4.37 15.46 16.45; H123 3.14 15.69 15.20; H124 3.44 14.41 18.30; H125 1.95 11.93 20.28; H126 2.57 13.61 20.31; H127 0.83 13.27 20.10; C128 2.97 6.48 15.52; C129 3.00 7.98 15.58; O130 2.47 8.57 14.60; C131 3.65 8.59 16.67; C132 3.79 9.95 16.89; C133 4.72 10.44 17.97; O134 3.22 10.88 16.21; H135 3.11 6.14 14.50; H136 3.70 6.02 16.18; H137 1.97 6.15 15.83; H138 4.16 7.93 17.36; H139 5.21 9.63 18.50; H140 5.47 11.09 17.51; H141 4.16 11.06 18.67; C142 -0.69 7.82 16.40; C143 -0.52 9.29 16.24; O144 0.67 9.72 16.41; C145 -1.61 10.10 15.94; C146 -1.54 11.48 15.74; C147 -2.82 12.25 15.63; O148 -0.45 12.15 15.64; H149 -0.14 7.32 15.59; H150 -0.25 7.49 17.34; H151 -1.74 7.51 16.34; H152 -2.59 9.64 15.88; H153 -3.56 11.85 16.33; H154 -3.24 12.11 14.62; H155 -2.66 13.31 15.79", "the path's end": "Si74 1.25 10.64 12.45; Si82 1.28 15.43 12.76; O98 1.51 11.36 13.84; H102 2.22 8.42 15.39; O106 0.91 14.79 14.21; H110 1.39 14.00 14.54; Cr113 1.13 11.19 15.70; C114 2.87 14.92 16.86; C115 2.17 13.61 17.01; O116 2.10 12.90 15.95; C117 1.65 13.22 18.25; C118 1.06 11.98 18.51; C119 0.57 11.67 19.90; O120 0.90 11.05 17.66; H121 3.88 14.74 16.46; H122 2.94 15.47 17.80; H123 2.35 15.52 16.12; H124 1.75 13.92 19.07; H125 1.01 10.72 20.23; H126 0.81 12.45 20.61; H127 -0.51 11.52 19.86; C128 4.09 5.95 16.18; C129 3.58 7.34 16.13; O130 2.50 7.47 15.40; C131 4.18 8.39 16.80; C132 3.73 9.72 16.67; C133 4.40 10.83 17.40; O134 2.77 9.99 15.88; H135 4.39 5.65 15.17; H136 4.94 5.85 16.84; H137 3.29 5.27 16.48; H138 5.05 8.19 17.40; H139 5.17 10.46 18.08; H140 4.85 11.51 16.67; H141 3.66 11.41 17.96; C142 -1.37 7.79 15.74; C143 -0.97 9.22 15.78; O144 0.26 9.47 15.49; C145 -1.91 10.21 16.06; C146 -1.69 11.58 15.94; C147 -2.86 12.51 16.09; O148 -0.57 12.12 15.65; H149 -0.51 7.14 15.89; H150 -2.15 7.58 16.46; H151 -1.79 7.58 14.75; H152 -2.92 9.88 16.26; H153 -3.59 12.10 16.79; H154 -3.36 12.63 15.13; H155 -2.53 13.49 16.41"}, "notes_on_the_results": {"doubts": ["The program warned of the lowest product in HSE06-D3(BJ) (dispersion reference change).", "At saddle 1 none of the step's own bonds is clearly forming or breaking: each is either well beyond a bond's length or little changed by the unstable mode, in which O130 moves most. So it's either a very loose saddle or that of another motion on the way, such as a group's turning. Values that rest on it are this path's, and a better path may lie lower.", "This path's product lies 0.7 eV above the lowest that was found in r²SCAN+rVV10, so the rise to it is this path's alone, and the step's may be far lower.", "The relaxation of the arriving gas ran out of steps, with a largest force of 0.05 eV/Å."]}, "run_times": ["search for the step's paths with the learned potential PET-MAD and D3(BJ), 2 runs (155 atoms): 8,590 to 14,201 s each on 16 vCPUs (AMD EPYC).", "first guesses at the step's saddles with the learned potential PET-MAD and D3(BJ), 2 runs (155 atoms): 769 to 925 s each on 16 vCPUs (AMD EPYC).", "searches for saddles and their ends with a learned potential, and not DFT, 6 runs (155 atoms): 27 to 416 s each on one shared H100.", "turning groups about their bonds, with no energies, 2 runs: 2 to 3 s each on 4 vCPUs (AMD EPYC, Intel Xeon).", "relaxations with a learned potential, and not DFT, 3 runs (140 to 155 atoms): 43 to 63 s each on one shared H100.", "checks of the proposed structures with the learned potential PET-MAD and D3(BJ), 3 runs (155 atoms): 186 to 718 s each on 8 vCPUs (AMD EPYC, Intel Xeon).", "r²SCAN+rVV10 relaxation in our DFT code, with the learned potential PET-MAD choosing the steps, 17 runs (112 to 155 atoms): 40 to 1,180 s each on 16 vCPUs (AMD EPYC, Intel Xeon).", "r²SCAN+rVV10 single point in our DFT code, with a search for lower electronic states, 28 runs (112 to 155 atoms): 43 to 516 s each on 16 vCPUs (AMD EPYC, AMD EPYC 9755, Intel Xeon, Intel Xeon 6975P-C).", "r²SCAN+rVV10 relaxation of a molecule in our DFT code, with the learned potential PET-MAD choosing the steps, 2 runs (43 atoms): 505 to 1,025 s each on 16 vCPUs (Intel Xeon).", "r²SCAN+rVV10 single point of a molecule in our DFT code, with a search for lower electronic states (43 atoms): 91 s on 16 vCPUs (Intel Xeon).", "r²SCAN+rVV10 search for saddles and their ends in our DFT code, with the learned potential PET-MAD choosing the steps, 6 runs (155 atoms): 1,618 to 6,001 s each on 16 vCPUs (AMD EPYC, Intel Xeon).", "search for the lowest product with the learned potential PET-MAD and D3(BJ) (155 atoms): 968 s on 16 vCPUs (AMD EPYC).", "r²SCAN+rVV10 relaxation of a molecule in our DFT code, with the learned potential PET-MAD choosing the steps, 3 runs (15 atoms): 25 to 42 s each on 8 vCPUs (AMD EPYC, Intel Xeon).", "r²SCAN+rVV10 single point of a molecule in our DFT code, with a search for lower electronic states, 3 runs (15 atoms): 28 to 29 s each on 8 vCPUs (AMD EPYC).", "rev-vdW-DF2 single point in our DFT code, with a search for lower electronic states, 2 runs (112 to 140 atoms): 34 to 111 s each on 16 vCPUs (AMD EPYC).", "RPBE single point in our DFT code, with a search for lower electronic states, 2 runs (112 to 140 atoms): 29 to 66 s each on 16 vCPUs (AMD EPYC, Intel Xeon).", "HSE06-D3(BJ) single point in our DFT code, with a search for lower electronic states (140 atoms): 18 s on one H100.", "ωB97M-V single point in our DFT code, with a search for lower electronic states (140 atoms): 59 s on one H100.", "rev-vdW-DF2 single point of a molecule in our DFT code, with a search for lower electronic states (43 atoms): 114 s on 16 vCPUs (Intel Xeon).", "RPBE single point of a molecule in our DFT code, with a search for lower electronic states (43 atoms): 41 s on 16 vCPUs (AMD EPYC).", "HSE06-D3(BJ) single point of a molecule in our DFT code, with a search for lower electronic states (43 atoms): 13 s on one H100.", "ωB97M-V single point of a molecule in our DFT code, with a search for lower electronic states (43 atoms): 42 s on one H100.", "rev-vdW-DF2 single point of a molecule in our DFT code, with a search for lower electronic states, 2 runs (15 atoms): 22 to 23 s each on 8 vCPUs (AMD EPYC).", "RPBE single point of a molecule in our DFT code, with a search for lower electronic states, 2 runs (15 atoms): 10 to 17 s each on 8 vCPUs (AMD EPYC, Intel Xeon).", "HSE06-D3(BJ) single point of a molecule in our DFT code, with a search for lower electronic states, 2 runs (15 atoms): 26 to 28 s each on 8 vCPUs (AMD EPYC).", "ωB97M-V single point of a molecule in our DFT code, with a search for lower electronic states, 2 runs (15 atoms): 66 to 74 s each on 8 vCPUs (AMD EPYC).", "HSE06-D3(BJ) single point in our DFT code, with a search for lower electronic states (112 atoms): 18 s on one H200.", "ωB97M-V single point in our DFT code, with a search for lower electronic states (112 atoms): 29 s on one H200.", "rev-vdW-DF2 single points on 5 structures in our DFT code, with a search for lower electronic states, 2 runs (155 atoms): 371 to 574 s each on 16 vCPUs (AMD EPYC, Intel Xeon).", "RPBE single points on 5 structures in our DFT code, with a search for lower electronic states, 2 runs (155 atoms): 397 to 441 s each on 16 vCPUs (Intel Xeon, Intel Xeon 6975P-C).", "HSE06-D3(BJ) single points on 5 structures in our DFT code, with a search for lower electronic states, 2 runs (155 atoms): 87 to 89 s each on one H100.", "ωB97M-V single points on 5 structures in our DFT code, with a search for lower electronic states, 2 runs (155 atoms): 225 to 337 s each on one H100.", "r²SCAN+rVV10 force constants by finite differences in our DFT code, 13 runs (43 to 155 atoms): 118 to 4,018 s each on 16 vCPUs (AMD EPYC, Intel Xeon).", "r²SCAN+rVV10 force constants by finite differences in our DFT code, 2 runs (15 atoms): 97 to 102 s each on 8 vCPUs (AMD EPYC)."]}